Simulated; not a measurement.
{"formula": "AgAlP2S6", "space_group": "Fdd2", "property": "second-order optical susceptibility", "method": {"name": "r²SCAN perturbation theory to third order, for the electrons at low frequency with the ions held", "program": "The DFT code, with our own scripts for the figures over directions", "known_error": "In our tests on 17 crystals with gaps over 1.5 eV in r²SCAN, a main entry was typically 15% from the one measured with infrared light and at worst 3 times it, in NaNO₂, and small entries were far rougher."}, "notes": ["The response has local fields but no excitons, and keeps r²SCAN's own gap, which is about 2.5 eV on its k-mesh, though a mesh can miss the band edges.", "d is half of χ⁽²⁾, in Voigt's notation with x, y and z along a, b and c. Symmetry, and Kleinman's at low frequency, gives the entries that aren't listed, and all change sign in the inverted crystal.", "A powder's d is Kurtz and Perry's root mean square over orientations, which ignores phase matching. The largest d is a size, without its sign.", "Miller's ratio is the powder's d over the cube of the mean linear susceptibility.", "The remaining notes are on the crystal's structure and ground state.", "r²SCAN puts Cu's and Ag's filled d levels too high, so such a compound's gap is typically 0.6 to 1.1 eV too narrow, and can close."], "caution": "The crystal's structure or ground state is in some doubt; see the notes after the results.", "values": {"powder_d_pm_per_V": 3.25, "largest_d_with_pump_and_harmonic_polarised_alike_pm_per_V": 6.26, "light_polarised_for_that_d": "along c", "d_pm_per_V": {"d33": 6.26, "d32": 2.35, "d31": -1.34}, "refractive_indices_for_light_polarised": {"along a": 2.106, "along b": 2.239, "along c": 2.429}, "miller_ratio_pm_per_V": 0.047}, "structure": {"cell": {"a": 7.941, "b": 10.835, "c": 20.786}, "sites": [["Ag", "8a", 0, 0, 0], ["Al", "8a", 0, 0, 0.3304], ["P", "16b", 0.1132, 0.4408, 0.671], ["S", "16b", 0.0054, 0.2762, 0.8421], ["S", "16b", 0.0205, 0.2442, 0.5043], ["S", "16b", 0.0297, 0.265, 0.6643]], "relaxed_in": "r²SCAN", "starting_structure": "a guess, made by putting other elements into another crystal's structure, and relaxing or resizing it with learned potentials"}, "ground_state": {"method": "r²SCAN", "program": "dft", "energy_above_hull_meV_per_atom": 0, "magnetic_order": "none"}, "notes_on_the_results": {"notes": ["The remaining notes are on the crystal's structure and ground state.", "Only estimates put some other structures of this formula higher, so one may still be lower. They rest on stored DFT results in the DFT code's r²SCAN+rVV10, shifted by a fit to the scale of the DFT code's r²SCAN. Only the shift depends on structures that a learned potential relaxed."]}, "run_times": {"this_property": ["r²SCAN DFPT Raman tensors and χ⁽²⁾ with their ground state (20 atoms, 4×4×4 k-mesh, further k-points of its own for the field's response): 3.3 min on 16 vCPUs (Intel Xeon)."]}}